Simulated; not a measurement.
{"formula": "FeV(PO4)2F2", "space_group": "P-1", "property": "lattice thermal conductivity", "of": {"temperature_K": 600}, "method": {"name": "the phonons' Boltzmann equation with three-phonon, four-phonon and isotope scattering but none by spins, and wave-like tunnelling between branches, on forces from r²SCAN+U", "program": "The DFT code, phono3py 4.13 and FourPhonon 1.3, with our own scripts for the force constants", "known_error": "In our test of r²SCAN near 300 K on 7 crystals with such strongly damped phonons, it was typically a factor of 1.4 from the measured value, and mostly too low. None of those was a metal or a magnet, or held hydrogen."}, "notes": ["The crystal is taken as perfectly ordered, and any mixing of its elements on one kind of site, as in a solid solution, would usually lower the conductivity, and greatly if their masses differ widely.", "The conductivity is a mean over directions, for the perfect lattice as it is at 0 K, whether or not that survives to this temperature.", "The force constants were fitted to the forces in 70 randomly displaced supercells, with Born charges found by perturbation theory with PBEsol+U, on the crystal as relaxed in that, with a U of 3.5 eV on Fe and 2.4 eV on V.", "The forces are those of the antiferromagnetic state that was calculated, at 0 K. Heat that the spins carry is left out, and so is their scattering of phonons. That scattering would lower the lattice's part, above all where the spins are disordered. In our test at 300 K, MnF₂, MnO and MnTe, and NiO and Fe₂O₃ with a U, came out at 0.7 to 1.4 times their measured conductivities, but Cr₂O₃ at 3.4 times.", "The strongest bonds set the cubic forces' share, which says little of a loosely held atom.", "The carriers' medians are weighted by the heat that each mode carries, and that of the free path needn't be the product of the other two. These medians follow whichever modes still carry the heat, so more scattering can raise them.", "The carriers' speed along a direction is only its part that way, and the figures that name no direction are of the mean.", "Branches are counted from the lowest at each wavevector.", "The phonons' mesh has 567 wavevectors, and a listed mode's share of the heat is that of all its equivalent wavevectors together. The modes nearest Γ also stand for the longer waves that the mesh misses, so their shares, and those of the lowest frequencies, depend on the mesh. The four-phonon rates are sampled at random, so the lifetime and share of a mode that is scattered mostly that way can be far off.", "Tunnelling between branches is in the conductivity, and is left out of the shares of the heat and of the medians.", "An element's sites are numbered in the order in which the structure lists them.", "The heat capacity and the diffusivity too are the vibrations' alone.", "Wavevectors q are in the reciprocal axes of the conventional cell.", "The remaining notes are on the crystal's structure and ground state.", "In our tests on oxides, the gap in r²SCAN with a U missed measured ones by 0.5 eV on average, and was about as often too wide as too narrow.", "r²SCAN+U can choose the wrong magnetic order, or give one to a crystal that really has none."], "caution": "Some of these results are doubtful; see the notes after them.", "structure": {"cell": {"a": 4.977, "b": 5.143, "c": 7.241, "alpha": 69.37, "beta": 70.36, "gamma": 87.84}, "sites": [["Fe", "1a", 0, 0, 0], ["V", "1h", 0.5, 0.5, 0.5], ["P", "2i", 0.1336, 0.3692, 0.2484], ["O", "2i", 0.1387, 0.1248, 0.1794], ["O", "2i", 0.1633, 0.6486, 0.5766], ["O", "2i", 0.1843, 0.6525, 0.0759], ["O", "2i", 0.3612, 0.3373, 0.3566], ["F", "2i", 0.3587, 0.1873, 0.7445]], "relaxed_in": "r²SCAN+U (U = 2.5 eV on Fe and 1 eV on V)", "starting_structure": "a calculated one from the Alexandria database"}, "values": {"conductivity_W_per_m_K": 3.2, "conductivity_by_axis_W_per_m_K": {"a": 3.8, "b": 3.0, "c": 3.7}, "principal_conductivities_W_per_m_K": [2.1, 2.9, 4.6], "isotopically_pure_conductivity_W_per_m_K": 3.2, "conductivity_in_100_nm_grains_W_per_m_K": 2.8, "conductivity_by_axis_within_one_100_nm_grain_W_per_m_K": {"a": 3.4, "b": 2.6, "c": 3.2}, "frequency_below_which_heat_is_carried_in_100_nm_grains_cm-1": {"50%": 88, "90%": 459}, "percent_of_heat_by_the_lowest_three_branches_in_100_nm_grains": 63, "lattice_thermal_diffusivity_mm2_per_s": 1.0, "isochoric_heat_capacity_MJ_per_m3_K": 3.12, "heat_carriers": {"median_free_path_nm": 7.5, "median_speed_km_per_s": 3.4, "median_lifetime_ps": 2.2, "percent_of_heat_capacity_that_carries_half_the_heat": 1.1}, "heat_carriers_along_the_best_direction": {"median_speed_km_per_s": 2.9, "median_lifetime_ps": 2.4, "percent_of_heat_capacity_that_carries_half_the_heat": 0.6}, "heat_carriers_along_the_worst_direction": {"median_speed_km_per_s": 1.7, "median_lifetime_ps": 1.3, "percent_of_heat_capacity_that_carries_half_the_heat": 1.7}, "frequency_below_which_heat_is_carried_cm-1": {"50%": 80, "90%": 409}, "percent_of_heat_by_frequency_cm-1": {"0 to 100": 63, "100 to 200": 16, "200 to 300": 6, "300 to 400": 5, "400 to 500": 3, "500 to 600": 2, "600 to 700": 1, "700 to 800": 0, "800 to 900": 1, "over 900": 4}, "percent_of_heat_by_branch": {"1": 21, "2": 25, "3": 22, "4": 3, "5": 3, "6": 2, "7 to 42": 25}, "modes_that_carry_the_most_heat": [{"branch": 3, "at": "q = (0, 1/9, 0)", "equivalent_wavevectors": 2, "frequency_cm-1": 46, "speed_km_per_s": 6.6, "lifetime_ps": 11, "percent_of_heat": 3.1}, {"branch": 3, "at": "q = (1/9, 0, 1/7)", "equivalent_wavevectors": 2, "frequency_cm-1": 70, "speed_km_per_s": 8.0, "lifetime_ps": 4.7, "percent_of_heat": 2.0}, {"branch": 3, "at": "q = (0, 1/9, 1/7)", "equivalent_wavevectors": 2, "frequency_cm-1": 67, "speed_km_per_s": 8.4, "lifetime_ps": 4.2, "percent_of_heat": 2.0}, {"branch": 3, "at": "q = (1/9, 0, 0)", "equivalent_wavevectors": 2, "frequency_cm-1": 54, "speed_km_per_s": 6.8, "lifetime_ps": 6.0, "percent_of_heat": 1.9}, {"branch": 2, "at": "q = (0, 0, 1/7)", "equivalent_wavevectors": 2, "frequency_cm-1": 39, "speed_km_per_s": 5.9, "lifetime_ps": 7.5, "percent_of_heat": 1.6}, {"branch": 1, "at": "q = (1/9, 0, 0)", "equivalent_wavevectors": 2, "frequency_cm-1": 25, "speed_km_per_s": 3.5, "lifetime_ps": 18, "percent_of_heat": 1.4}, {"branch": 2, "at": "q = (0, 1/9, 1/7)", "equivalent_wavevectors": 2, "frequency_cm-1": 32, "speed_km_per_s": 3.4, "lifetime_ps": 18, "percent_of_heat": 1.4}, {"branch": 2, "at": "q = (0, 1/9, 0)", "equivalent_wavevectors": 2, "frequency_cm-1": 32, "speed_km_per_s": 4.6, "lifetime_ps": 8.7, "percent_of_heat": 1.2}], "heat_capacity_weighted_anharmonic_linewidth_percent_of_frequency": 4.5, "cubic_forces_at_classical_thermal_displacements_percent_of_harmonic": 20, "four_phonon_percent_of_heat_carrying_phonons_scattering": 19, "tunnelling_percent_of_conductivity": 23}, "ground_state": {"method": "r²SCAN+U", "program": "dft", "energy_above_hull_meV_per_atom": 41, "magnetic_order": "antiferromagnetic"}, "notes_on_the_results": {"notes": ["The direction of the lowest principal value lies 33° from the normal to a and c.", "The conductivity would be 21% higher without four-phonon scattering, and unchanged in the relaxation-time approximation.", "Our own correction for the longest sound waves, which phono3py's mesh samples poorly, gives 10% of the conductivity.", "The grains' walls are taken to scatter every phonon. The conductivity in grains includes 0.75 W/(m K) of tunnelling, which was calculated again with the walls' scattering added to the modes' widths. The values by axis within one grain include tunnelling.", "Tunnelling isn't calculated again for the mean values without four-phonon scattering and with one isotope of each element, but is held at 0.75 W/(m K).", "By the fitted force constants, the lowest optical mode at Γ is 107 cm⁻¹, with 64% of its kinetic energy on O (19% on O4 and 17% on O3), 25% on F and 11% on P; and the lowest mode of the waves that double the cell, at q = (0, 1/2, 1/2), is 53 cm⁻¹, with 38% of its kinetic energy on O (14% on O2 and 11% on O4), 25% on V, 20% on Fe and 12% on F. A mode can be low because its atoms are heavy, so these shares needn't show which atom is held most loosely.", "At 600 K its phonons are strongly damped. Heat then also shifts their frequencies, which is left out, and can change the value by a third or more.", "A separate calculation of its harmonic spectrum, by frozen waves, found no imaginary mode at its own wavevectors."]}, "run_times": {"this_property": ["Drawing of randomly displaced supercells: 3 s on 4 vCPUs (AMD EPYC).", "r²SCAN+U single point, 74 runs (spin-polarised): from 23 s (84 atoms, 2×2×2 k-mesh) to 2.8 min (140 atoms, 18 k-points) on 16 vCPUs (AMD EPYC), summing to 65 min.", "PBEsol+U single point, 2 runs (28 atoms, spin-polarised): 12 s (36 k-points) and 25 s (120 k-points) on 16 vCPUs (AMD EPYC).", "PBEsol+U relaxation (28 atoms, 36 k-points, spin-polarised, 7 steps): 21 s on 16 vCPUs (AMD EPYC).", "PBEsol+U single point with band energies, 3 runs (28 atoms, 120 k-points, spin-polarised): from 24 s (bands at 15 k-points) to 39 s (bands at 141 k-points) on 16 vCPUs (AMD EPYC), summing to 93 s.", "PBEsol+U DFPT permittivity and Born charges with their ground state (28 atoms, 90 k-points, further k-points of its own for the field's response, spin-polarised): 2.9 min on 16 vCPUs (AMD EPYC).", "phono3py and FourPhonon, phonon Boltzmann transport with three-phonon scattering and randomly sampled four-phonon processes, after a fit of force constants to given forces (14 atoms, 567 three-phonon q-points): 7.7 min on 16 vCPUs (Intel Xeon).", "Together these used 21 vCPU-hours."]}}